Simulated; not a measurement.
{"formula": "Al2Mo3O12", "space_group": "Pbcn", "property": "point defect", "of": {"defect": "Mn on Mo's site", "site": ["Mo", "8d", 0.1452, 0.1019, 0.3799]}, "method": {"name": "r²SCAN supercell at one k-point, searched from several starting structures in PBEsol, relaxed in VASP, given its energies by single points in our DFT code, corrected for its size, and set against HSE06's band edges", "program": "VASP 6.6.1 for the supercells' structures, with our DFT code for their energies, our DFT code for the band edges and the permittivity, and pydefect 0.10.1 for the correction", "known_error": "Twenty-nine levels of Ti to Cu, nearly all in tetrahedral semiconductors, were 0.2 eV from measured ones on average, but both in gaps of over 3.5 eV were 0.8 too high; formation energies were 0.5 eV off for Schottky and Frenkel pairs, nearly all in halides, and a like calculation of neutral oxygen vacancies was 0.8 eV off. All those tests but the oxygen vacancies' had VASP's energies for the supercells, and not our DFT code's. The cells weren't relaxed again in our DFT code, which would usually change the energies only slightly. A capture's relaxation and emission peak are more sensitive to that."}, "notes": ["Where Mn has a partly filled d or f shell, its levels are less sure, since r²SCAN misplaces such a shell.", "O₂ is taken as no richer than at 1000 K and 1 bar, and all else is at 0 K.", "Only the nearest neighbours are listed, so longer bonds may be left out. In such a compound of Mo, HSE06's gap may be too wide as well as too narrow, and the levels' depths err with it. The edges' error also passes into the formation energies of charged states, and of those with a shallow or localised carrier.", "The remaining notes are on the crystal's structure and ground state.", "In a wide-gap oxide of Ti, V, Nb, Ta, Mo or W, the gap in r²SCAN is typically 0 to 15% below the measured edge of absorption, by our tests."], "caution": "Some of these results are doubtful; see the notes after them.", "values": {"host_band_gap_eV": 5.28, "stable_charges": [1, 0, -1], "transition_levels": [{"charges": "+1/0", "above_valence_band_eV": 2.04, "below_conduction_band_eV": 3.25}, {"charges": "0/-1", "above_valence_band_eV": 3.05, "below_conduction_band_eV": 2.24}], "formation_energy_with_fermi_level_at_valence_band_top_eV": {"+1": 0.65, "0": 2.68, "-1": 5.73, "-2": 11.02}, "formation_energy_with_fermi_level_in_mid_gap_eV": 2.68, "growth_for_these_energies": {"favours_the_defect": "most", "chemical_potentials_from_elements_at_0_K_eV": {"Mn": -3.83, "Mo": -5.14}, "in_equilibrium_with": ["O₂ gas at 1000 K and 1 bar", "solid Al₂O₃ from the Materials Project", "solid MnO₂ from the Materials Project"]}, "unpaired_electrons": {"+1": 0, "0": 1, "-1": 2}, "capture_of_a_carrier": {"charge_before": -1, "captures": "hole", "zero_phonon_line_eV": 3.05, "relaxation_energy_eV": 0.8, "mean_phonon_energy_meV": 92, "huang_rhys_factor": 8.7, "classical_barrier_to_nonradiative_capture_eV": 1.58, "emission_peak_if_radiative_eV": 2.25, "emission_width_at_300_K_eV": 0.66}}, "structure": {"cell": {"a": 12.541, "b": 9.048, "c": 9.13}, "sites": [["Al", "8d", 0.1195, 0.2502, 0.0356], ["Mo", "4c", 0, 0.5242, 0.25], ["Mo", "8d", 0.1452, 0.1019, 0.3799], ["O", "8d", 0.0208, 0.1796, 0.4239], ["O", "8d", 0.0628, 0.3652, 0.8825], ["O", "8d", 0.0965, 0.4102, 0.1667], ["O", "8d", 0.1401, 0.0906, 0.9069], ["O", "8d", 0.1722, 0.1365, 0.1935], ["O", "8d", 0.2439, 0.1802, 0.4929]], "relaxed_in": "r²SCAN", "starting_structure": "a calculated one from the Materials Project"}, "ground_state": {"method": "r²SCAN", "program": "our DFT code", "energy_above_hull_meV_per_atom": 0, "magnetic_order": "none"}, "notes_on_the_results": {"notes": ["Charges from +1 to −3 were calculated, in a supercell of 68 atoms whose images lie 9.0 Å apart. There, at one mean-value k-point, away from Γ, VASP relaxed 22 defect structures with PBEsol, and then, with r²SCAN, the best at each charge that the defect held. A relaxation stops, often at its first step in the second functional, once it is predicted to gain under 4 meV more in the first or 8 meV in the second, and that gain is counted. One that runs out of steps may have up to 50 meV left. The size correction (after Kumagai and Oba) uses a static permittivity of 6.3 to 6.7 by axis. Of two sites it is on the one that is lowest at a charge of +1, by 0.07 eV in PBEsol. Its other charges were started only there, and on another site its levels may differ.", "Aligned by the mean electrostatic potential, HSE06's valence-band top lies 0.72 eV below r²SCAN's, and its conduction-band bottom 0.35 eV above r²SCAN's, whose gap is 4.21 eV with the supercell's settings. Unless it is said below, a deep level stays put while those edges move, so its depth changes by that edge's shift.", "The formation energies and levels are from single points in our DFT code with r²SCAN, at the same k-point, on the structures that VASP relaxed: the perfect cell's and the defect's at charges of +1, 0, −1, −2 and −3. The elements' energies are our DFT code's too, as the chemical potentials are. The structures, the spins, the orbitals that decide which states count and the relaxation that follows a capture are VASP's. So are r²SCAN's own gap and band edges above, and the energy by which the perfect crystal traps a carrier, which therefore compares only roughly with the energies here.", "At a charge of +1, it has 4 O at 1.61 Å, where Mo had 4 O at 1.76 Å. At a charge of 0, with one unpaired electron and 89% of the atoms' spin on one Mn, it has 4 O at 1.65 Å, where Mo had 4 O at 1.76 Å. At a charge of −1, with two unpaired electrons and 85% of the atoms' spin on one Mn, it has 4 O at 1.69 Å, where Mo had 4 O at 1.76 Å.", "At a charge of −1 the defect can capture a hole from the valence-band top, which frees 3.05 eV. The atoms then move, by 1.3 amu^½ Å in mass-weighted distance, and give 0.80 eV to phonons, so the emission peaks at 2.25 eV. Of that relaxation, 0.31 eV is the correction for the cell's size, mostly for the ions' polarisation beyond it. The motion and its forces are only those within the cell. By the forces that set off that motion, the phonons' mean energy is 92 meV, and so the Huang–Rhys factor is 8.7. That makes the band 0.64 eV wide at half its height in the cold, and 0.66 eV at 300 K. The two states' parabolas cross 1.6 eV up, which is the classical barrier to capture without light. Any error in HSE06's gap passes into these energies. Stiff modes rule the phonons' mean energy, so the Huang–Rhys factor is a lower bound. This isn't the light of a transition within Mn's own d or f shells, which wasn't calculated. The hole is taken from its band's edge, though by this method it first traps itself in this crystal, by 0.45 eV, which would lower the zero-phonon line by as much. In our tests in GaN, this method's emission peaks were 0.15 to 0.9 eV too low.", "With the Fermi level at the valence-band top, the formation energy is 17.61 eV at a charge of −3. By these runs that charge is never stable, and in a larger cell the defect may not keep it."]}, "run_times": {"this_property": ["Our DFT code, r²SCAN single point, 7 runs (68 atoms): from 29 s (1 k-point) to 1.8 min (1 k-point, spin-polarised, charged cell) on 4 vCPUs (Intel Xeon), summing to 5.8 min.", "Our DFT code, HSE06 single point with band energies (68 atoms, 4 k-points, bands at 2 k-points): 4.0 min on 32 vCPUs (AMD EPYC).", "Our DFT code, r²SCAN single point with band energies (68 atoms, 24 k-points, bands at 4 k-points): 24 s on 16 vCPUs (AMD EPYC).", "Our DFT code, r²SCAN DFPT Γ-point phonons, permittivity and Born charges with their ground state (68 atoms, 8 k-points, further k-points of its own for the field's response): 5.5 min on 16 vCPUs (AMD EPYC).", "pydefect, finite-size charge corrections, 24 runs: 2 to 8 s each on 4 vCPUs, summing to 65 s.", "Its runs, timed or not, include those on the perfect crystal, and any on an element, but not those behind its hull of competing phases."]}}